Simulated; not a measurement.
{"formula": "Zn3Se2S", "space_group": "Cc", "property": "elastic stiffness", "method": {"name": "r²SCAN, from the stresses under strains of about 1% with the atoms relaxed, at 0 K", "program": "dft", "known_error": "In our tests of r²SCAN on semiconductors and insulators without moments, the bulk modulus was typically 6% from the measured one (167 crystals), and the shear modulus 4%, mostly too high (57)."}, "notes": ["The constants are the independent ones, in Voigt's notation, with x along a and y in the plane of a and b.", "The first three moduli are a polycrystal's, as Hill's means of Reuss's and Voigt's bounds, and they give the sound speeds and the Debye temperature. The hydrostatic bulk modulus is a single crystal's, in the limit of zero pressure. The minimum conductivity is Cahill's estimate of what vibrations alone would carry in the same solid fully disordered, at high temperature, and isn't the crystal's.", "An elastically stable crystal can still have unstable vibrations.", "The remaining notes are on the crystal's structure and ground state.", "The gap in r²SCAN is typically 20 to 30% too narrow, by our tests."], "structure": {"cell": {"a": 6.825, "b": 11.823, "c": 6.822, "beta": 109.44}, "sites": [["Zn", "4a", 0, 0.0775, 0], ["Zn", "4a", 0.0034, 0.2432, 0.513], ["Zn", "4a", 0.0186, 0.4165, 0.0135], ["Se", "4a", 0.3817, 0.084, 0.1335], ["Se", "4a", 0.3826, 0.2521, 0.6334], ["S", "4a", 0.3823, 0.4187, 0.1342]], "relaxed_in": "r²SCAN", "starting_structure": "a calculated one from the Alexandria database"}, "values": {"bulk_modulus_GPa": 69.2, "shear_modulus_GPa": 31.9, "young_modulus_GPa": 82.9, "poisson_ratio": 0.3, "elastically_stable": true, "elastic_constants_GPa": {"C11": 120, "C12": 48.1, "C13": 39.7, "C22": 120, "C23": 39.9, "C33": 128, "C44": 27.9, "C55": 27.7, "C66": 36.0, "C15": 11.6, "C25": -11.5, "C35": -0.1, "C46": -11.6}, "density_g_per_cm3": 4.94, "hydrostatic_bulk_modulus_GPa": 69.2, "bulk_modulus_bounds_GPa": [69.2, 69.2], "shear_modulus_bounds_GPa": [29.4, 34.3], "universal_anisotropy_index": 0.83, "bulk_over_shear_modulus": 2.17, "young_moduli_along_x_y_z_GPa": [86.8, 86.6, 109], "linear_compressibilities_along_x_y_z_per_TPa": [4.81, 4.81, 4.83], "longitudinal_sound_speed_km_per_s": 4.76, "transverse_sound_speed_km_per_s": 2.54, "mean_sound_speed_km_per_s": 2.84, "debye_temperature_K": 303, "minimum_lattice_thermal_conductivity_W_per_m_K": 0.7}, "ground_state": {"method": "r²SCAN", "program": "dft", "energy_above_hull_meV_per_atom": 5, "magnetic_order": "none"}, "run_times": {"this_property": ["r²SCAN relaxation in a fixed cell for the elastic constants, 8 runs (12 atoms, 80 k-points, 4 steps): 14 to 29 s each on 16 vCPUs (AMD EPYC), summing to 2.8 min."]}}